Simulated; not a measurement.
{"material": "amorphous Zr₈₂La₁₈ oxynitride with 42% N", "family": "amorphous high-κ oxides", "design": {"base": "Zr", "second": "La", "second_percent": 18, "third": null, "third_percent": 0, "fourth": null, "fourth_percent": 0, "nitrogen": 42}, "nominal_atomic_percent": {"La": 6.98, "N": 25.71, "O": 35.51, "Zr": 31.8}, "method": "One cell of this glass, which learned potentials quenched from the melt and DFT then relaxed. One cell's values scatter about the glass's. Springs kept the hot anions from pairing. So fast a quench leaves more disorder than a real glass has, and the composition may really crystallise or unmix. VASP then calculated the cells in r²SCAN+rVV10 at one k-point, without spin. A cell counts as relaxed if no force is over 0.15 eV/Å. A learned potential proposes how the ions follow a strain or a field, and directions in which it slides are pinned. That can leave one cell's modulus a fifth too high. The moduli are Voigt's averages, an upper bound. Neighbours are counted within 1.32 times the cation's usual distance to its three nearest anions, and their means are over the cations. The mean bond length averages each kind of bond's median. The formation energy is from the elements' crystals and molecules, whose runs had their own cutoff and k-meshes, with no correction. The electrons' responses are plain r²SCAN's. The spectrum is of independent electrons on a finer mesh, with the empty bands raised by HSE06's shift. Tauc's line is fitted where α is 30,000 to 200,000 per cm, and no gap is given where it ends well below the cells' lowest transitions. The index is at 633 nm, from ε∞ in a finite field, with that spectrum's dispersion.", "check_against_measurements": {"summary": "Against measurements on dense films and bulk glasses of oxides and oxynitrides, this method's mean error, and its root-mean-square error in a change, were: density 1% low and 5% (45 cases); Young's modulus 18% low and 21% (29 cases); index 1% high and 3% (34 cases); dielectric constant κ 3% low and 37% (76 cases); Tauc gap 13% low and 23% (31 cases, and 1 with no value). Over amorphous materials of all sorts, they were 1% high and 2% for 50 bond lengths, and 1% high and 13% for 53 coordination numbers. No formation energy or thermal conductivity was compared.", "properties": {"density": {"bar": "met", "least_change_taken_as_resolved": "12%"}, "Young's modulus": {"bar": "missed, with an error in a change of 21% (23% among films), against a bar of 11% and 64% for predicting no change", "least_change_taken_as_resolved": "26%"}, "refractive index": {"bar": "missed, with an error in a change of 4.1% among films, against a bar of 3.5% and 19% for predicting no change", "least_change_taken_as_resolved": "7%"}, "dielectric constant κ": {"bar": "missed, with an error in a change of 37% (45% among films), against a bar of 15% and 90% for predicting no change", "least_change_taken_as_resolved": "57%"}, "Tauc gap": {"bar": "missed, with an error in a change of 23%, against a bar of 9% and 39% for predicting no change", "least_change_taken_as_resolved": "26%"}, "mean bond length": {"bar": "missed, with an error in a change of 2.7% among films, against a bar of 2% and 22% for predicting no change", "least_change_taken_as_resolved": "4%"}, "mean coordination number": {"bar": "missed, with an error in a change of 13% (15% among films), against a bar of 10% and 69% for predicting no change", "least_change_taken_as_resolved": "17%"}}}, "known_limit": "In the comparison with measurements, five of nine films with much La or Zr had a calculated κ of 1.6 to 1.8 times the measured one, though two of LaLuO₃ had a third too little. So a rise in κ that comes from adding either may not be real.", "atoms_in_the_cell": {"La": 7, "N": 25, "O": 35, "Zr": 31}, "density_g_per_cm3": 5.673, "youngs_modulus_gpa": 121.433, "mean_coordination": 5.868, "mean_bond_length_angstrom": 2.217, "formation_energy_ev_per_atom": -2.785, "bulk_modulus_gpa": 132.774, "shear_modulus_gpa": 45.056, "failures": [], "structure_from_the_learned_potential": {"cubic_cell_side_angstrom": 11.124, "positions_angstrom": {"La": [[6.675, 0.838, 10.513], [10.529, 2.915, 5.853], [9.544, 1.783, 1.822], [3.571, 6.094, 0.274], [7.958, 9.594, 1.99], [4.442, 10.507, 2.769], [5.724, 3.576, 1.682]], "N": [[3.592, 1.137, 7.429], [8.358, 7.291, 1.494], [5.938, 3.541, 4.388], [2.366, 4.117, 0.893], [3.651, 9.411, 7.02], [0.316, 11.01, 9.317], [0.059, 5.046, 6.786], [3.498, 2.504, 3.091], [8.022, 2.776, 9.694], [6.575, 8.894, 3.695], [3.505, 8.302, 3.612], [7.069, 6.905, 7.121], [7.927, 5.924, 9.559], [1.687, 7.432, 6.604], [9.748, 7.302, 6.147], [6.814, 9.692, 6.495], [1.433, 1.17, 0.925], [11.116, 8.944, 0.359], [7.665, 8.992, 10.43], [7.399, 6.288, 4.157], [5.822, 4.021, 7.533], [0.938, 10.212, 6.356], [5.115, 7.804, 9.364], [8.987, 9.9, 8.079], [1.858, 10.532, 3.272]], "O": [[2.868, 3.781, 6.057], [5.148, 0.346, 4.77], [8.485, 4.339, 6.646], [3.771, 5.626, 8.264], [6.972, 1.388, 2.36], [5.677, 10.52, 8.912], [0.599, 8.304, 4.122], [8.583, 1.458, 4.882], [3.151, 0.21, 10.058], [5.669, 5.277, 10.781], [5.569, 10.423, 0.705], [0.443, 1.29, 4.639], [1.717, 6.431, 9.649], [0.128, 3.046, 2.786], [9.265, 1.61, 7.484], [1.498, 6.78, 1.342], [10.389, 5.48, 0.91], [8.13, 4.106, 1.497], [3.006, 9.309, 0.874], [4.511, 5.366, 2.509], [10.396, 7.808, 8.978], [1.872, 5.338, 3.905], [9.85, 10.795, 2.731], [6.671, 1.312, 6.812], [2.688, 3.363, 9.207], [2.434, 9.076, 9.382], [5.365, 7.618, 1.254], [10.383, 2.87, 10.947], [4.754, 5.998, 5.089], [9.075, 0.371, 10.924], [10.422, 5.558, 3.686], [10.476, 5.194, 9.407], [0.328, 2.758, 8.202], [4.85, 2.222, 0.049], [9.367, 9.736, 5.338]], "Zr": [[6.978, 7.148, 0.037], [6.636, 1.687, 4.358], [11.117, 10.503, 4.302], [1.421, 10.515, 11.057], [3.664, 4.272, 4.199], [8.735, 5.744, 2.659], [1.826, 8.508, 2.454], [6.921, 8.796, 8.396], [0.11, 6.973, 10.808], [1.712, 1.593, 2.942], [3.058, 7.544, 8.174], [0.41, 6.364, 5.26], [0.899, 4.813, 2.131], [1.075, 4.637, 8.479], [5.34, 7.218, 3.339], [5.055, 10.947, 6.759], [5.843, 5.783, 8.715], [8.353, 11.089, 6.505], [10.227, 1.625, 9.382], [6.487, 5.148, 5.605], [3.888, 3.162, 7.568], [9.633, 9.637, 10.066], [2.842, 2.392, 11.032], [2.189, 10.854, 8.047], [8.945, 4.403, 10.679], [2.433, 8.94, 5.431], [4.384, 9.562, 10.385], [9.246, 6.021, 7.735], [10.629, 8.89, 7.151], [7.545, 2.917, 7.754], [7.767, 8.119, 5.366]]}}, "structure_relaxed_by_dft": {"cubic_cell_side_angstrom": 11.13, "positions_angstrom": {"La": [[6.655, 0.847, 10.523], [10.568, 2.887, 5.879], [9.55, 1.78, 1.857], [3.56, 6.052, 0.241], [7.954, 9.619, 1.976], [4.443, 10.542, 2.775], [5.709, 3.546, 1.673]], "N": [[3.595, 1.165, 7.465], [8.189, 7.253, 1.575], [5.983, 3.545, 4.361], [2.332, 4.109, 0.872], [3.649, 9.461, 7.037], [0.299, 11.001, 9.338], [0.069, 5.051, 6.792], [3.531, 2.495, 3.098], [8.056, 2.767, 9.68], [6.595, 8.902, 3.699], [3.552, 8.313, 3.609], [7.093, 6.902, 7.142], [7.947, 5.959, 9.585], [1.73, 7.443, 6.583], [9.778, 7.319, 6.167], [6.815, 9.697, 6.507], [1.426, 1.169, 0.933], [11.081, 8.936, 0.356], [7.657, 8.992, 10.461], [7.441, 6.306, 4.204], [5.844, 4.026, 7.521], [0.956, 10.209, 6.373], [5.104, 7.786, 9.352], [8.963, 9.895, 8.093], [1.882, 10.536, 3.257]], "O": [[2.893, 3.778, 6.013], [5.145, 0.347, 4.788], [8.515, 4.346, 6.66], [3.792, 5.6, 8.248], [6.95, 1.352, 2.362], [5.667, 10.511, 8.949], [0.608, 8.322, 4.113], [8.602, 1.524, 4.872], [3.128, 0.19, 10.098], [5.687, 5.268, 10.777], [5.556, 10.464, 0.721], [0.452, 1.277, 4.622], [1.728, 6.437, 9.622], [0.133, 3.054, 2.799], [9.276, 1.571, 7.496], [1.509, 6.78, 1.313], [10.356, 5.529, 0.922], [8.136, 4.065, 1.51], [2.981, 9.321, 0.884], [4.56, 5.368, 2.47], [10.408, 7.82, 8.981], [1.888, 5.353, 3.87], [9.854, 10.798, 2.737], [6.683, 1.311, 6.795], [2.669, 3.381, 9.199], [2.442, 9.065, 9.398], [5.257, 7.69, 1.18], [10.387, 2.887, 10.975], [4.774, 6.007, 5.042], [9.054, 0.366, 10.951], [10.433, 5.581, 3.688], [10.476, 5.2, 9.427], [0.316, 2.751, 8.222], [4.827, 2.246, 0.009], [9.402, 9.751, 5.349]], "Zr": [[6.935, 7.153, 0.032], [6.645, 1.676, 4.366], [0.019, 10.482, 4.285], [1.404, 10.501, 11.095], [3.67, 4.306, 4.17], [8.722, 5.706, 2.682], [1.869, 8.471, 2.478], [6.912, 8.823, 8.401], [0.111, 6.985, 10.795], [1.735, 1.602, 2.942], [3.075, 7.529, 8.189], [0.416, 6.374, 5.272], [0.869, 4.826, 2.119], [1.063, 4.637, 8.499], [5.37, 7.245, 3.289], [5.063, 10.988, 6.778], [5.871, 5.771, 8.711], [8.363, 11.088, 6.485], [10.218, 1.624, 9.405], [6.491, 5.137, 5.589], [3.884, 3.206, 7.566], [9.613, 9.645, 10.079], [2.811, 2.379, 11.007], [2.203, 10.871, 8.071], [8.939, 4.398, 10.692], [2.474, 8.964, 5.456], [4.386, 9.529, 10.446], [9.26, 6.029, 7.746], [10.644, 8.921, 7.178], [7.573, 2.91, 7.734], [7.797, 8.104, 5.382]]}}, "run_times": ["melt and quench on the learned potential PET-MAD-S 1.6 (with VASP's single points, to correct its pressure), 6 runs (98 to 103 atoms): 8,454 to 13,068 s each on 4 vCPUs (AMD EPYC).", "r²SCAN+rVV10 relaxation in VASP, 6 runs (98 to 103 atoms): 488 to 2,597 s each on 16 vCPUs (AMD EPYC, Intel Xeon).", "r²SCAN response to a field in VASP, 4 runs (98 to 103 atoms): 1,945 to 4,017 s each on 16 vCPUs (AMD EPYC, Intel Xeon).", "r²SCAN+rVV10 force constants in VASP, 4 runs (98 to 103 atoms): 690 to 1,187 s each on 16 vCPUs (AMD EPYC).", "r²SCAN+rVV10 elastic constants in VASP, 6 runs (98 to 103 atoms): 1,160 to 2,022 s each on 16 vCPUs (AMD EPYC, Intel Xeon).", "HSE06 levels in VASP, 4 runs (98 to 103 atoms): 486 to 554 s each on 16 vCPUs (AMD EPYC, Intel Xeon).", "r²SCAN optical spectrum in VASP, 4 runs (98 to 103 atoms): 925 to 1,694 s each on 16 vCPUs (AMD EPYC)."]}